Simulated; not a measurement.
{"step": "AlCl4* → AlCl3* + Cl*", "face": "RhAl(110)", "about": "Part of a network of reactions for the thermal atomic layer deposition of RhAl on itself. The slab was cut from the crystal at rev-vdW-DF2's lattice (a = 2.990 Å), and is 6.4 Å thick, with its lowest 50% of atoms held and Al and Rh outermost. In rev-vdW-DF2 it had the lowest surface energy of 8 endings of 5 low-index faces that aren't polar, each in its smallest cell, at chemical potentials midway between those of the film's equilibria with its two neighbouring solids. In rev-vdW-DF2's tests of this slab with Cl, CO and an adatom, a finer k-mesh than the energies' moved an energy of adsorption by up to 0.04 eV (2.3%), a wider cell (where the site was the same) by 0.009 eV (0.5%), and more held layers by 0.06 eV (3.7%), where the percentages are of those energies' mean size.", "method": "Plane-wave PAW DFT in our DFT code. rev-vdW-DF2 made the structures and vibrations, from starts that learned potentials proposed, and r²SCAN+rVV10, optB88-vdW and RPBE are single points on those structures. optB88-vdW is close kin to rev-vdW-DF2, so their agreement shows little, and RPBE has no dispersion, so it binds large fragments too weakly. A star marks what is adsorbed. Each fragment is alone in its cell on a clean face, where a film that grows is crowded and rough. Energies are electronic, with no zero-point energy unless they say so. The slab is Al32Rh32, with its lowest 32 atoms held, in a cell of 1.01 nm² by 25 Å, with a dipole correction. Its k-mesh is 2×2 shifted for structures and 3×3 for energies, which are extrapolated from a Gaussian smearing of 0.2 eV. Each energy had a search for lower electronic states. rev-vdW-DF2's also tested for a magnet, and the other methods have spin only where it found one. Wavenumbers are with the slab held still, so by the reduced mass the stretch of a bond to one of its atoms is too low, by up to about half where that atom is much the lighter. Reactants and products are each at their lowest found, and apart, from runs that aren't among those timed here. For a metal complex that any cycle doses, a whole silane, H2, O2, O3 and N2O, that is only among the forms in which it lands from the gas. Atoms count as bonded within 1.22 times the sum of their covalent radii plus 0.1 Å, and hollows of different stacking aren't told apart.", "search": "The learned potential PET-MAD began 18 scans and 40 guesses with the bonds half made, and refined the lowest, which it also tried at 24 other places. Another learned potential climbed from 32 copies of the lowest tops. DFT tried 4 of the lowest paths, and a lower one may exist. Moves between sites and conformers are taken to be faster than the step. One calculator jumped between all these structures, which is the likely cause of any warning on its trajectory's energy.", "known_errors": ["Against 15 barriers of small molecules on Ru, Rh, Ir and NiAl, derived from measurements (three are those of functionals that match molecular beams, one of them RPBE), the mean absolute error was 0.41 eV (46% of the mean size) in rev-vdW-DF2, 0.50 (55%) in r²SCAN+rVV10, 0.35 (39%) in optB88-vdW and 0.16 (18%) in RPBE. On average rev-vdW-DF2 put the 7 from the gas 0.56 eV (77%) too low, the 5 splittings on the surface 0.29 eV (31%) too low and the 3 recombinations 0.28 eV (22%) too high. In rev-vdW-DF2, 29 differences between them of over 0.2 eV (0.87 on average) were 58% off, and 86% had the right sign. So rev-vdW-DF2 missed our pass mark (0.2 eV and 25%, with differences under 50% off and 85% right in sign). RPBE met it. Trends between faces are barely tested. No measured case had a halogen, a precursor or a large ligand, or was on Mo or a silicide.", "In all 26 whole reactions that were checked against tabulated enthalpies (of metal halides, carbonyls and RuO₄), all four methods put the way from the gaseous precursor to the film too far uphill, by a mean 1.6 to 1.9 eV a molecule (47% to 57% of the mean size). Their spread doesn't show this error, and how it's shared among the steps is unknown.", "A random 162 steps were searched again on PET-MAD alone, about three times as hard and from another seed. In rev-vdW-DF2 its top was over 0.1 eV lower (about 14% of a typical barrier) in 24, and that much higher in 11. Only 10 of the lower ones were converged saddles that lead to the products, and those were at most 0.5 eV lower.", "As a test of the program alone, VASP made r²SCAN+rVV10 single points on the same structures for 1099 steps of smaller fragments without spin. Its barriers differed from our DFT code's by a mean 0.004 eV (0.6% of their mean size), and by at most 0.03."], "outcome": "The top is a saddle that was converged on DFT's forces, with a negative curvature along its mode. DFT relaxations from its two sides gave the structures before and after it. Those could stop at 0.05 eV/Å, so either may be a shelf and no true minimum.", "top_above_the_reactants_eV": {"rev-vdW-DF2": 0.49, "r²SCAN+rVV10": 0.55, "optB88-vdW": 0.56, "RPBE": 0.6, "range": "0.11 eV, 20% of their mean size (0.07 eV without RPBE)"}, "reaction_energy_eV": {"rev-vdW-DF2": -0.42, "r²SCAN+rVV10": -0.43, "optB88-vdW": -0.33, "RPBE": -0.29, "range": "0.14 eV, 38% of their mean size (0.10 eV without RPBE)", "signs": "agree"}, "rates": {"about": "By transition-state theory, at kT/h over the highest in free energy of the top and the two sides, with no tunnelling, diffusion or count of equivalent paths. Where two fragments meet, a constant is per site, and is to be multiplied by both coverages. The adsorbate's atoms vibrate harmonically on a rigid slab, with imaginary modes and those under 50 cm⁻¹ raised to that, which understates the entropy of what is loosely bound.", "°C": [200, 300, 400], "forward": {"rev-vdW-DF2_zero_point_change_to_the_top_eV": -0.02, "rev-vdW-DF2_prefactor_over_the_top_at_300_°C_per_s": "2.3e+12", "log10_rate_constant_per_s": {"rev-vdW-DF2": [7.3, 8.2, 8.8], "r²SCAN+rVV10": [6.7, 7.7, 8.4], "optB88-vdW": [6.5, 7.5, 8.3], "RPBE": [6.2, 7.3, 8.0], "range": [1.1, 0.9, 0.8], "range_without_RPBE": [0.8, 0.7, 0.5]}}, "backward": {"rev-vdW-DF2_zero_point_change_to_the_top_eV": 0.0, "rev-vdW-DF2_prefactor_over_the_top_at_300_°C_per_s": "2.0e+12", "log10_rate_constant_per_s": {"rev-vdW-DF2": [2.6, 4.3, 5.5], "r²SCAN+rVV10": [1.8, 3.7, 4.9], "optB88-vdW": [2.7, 4.4, 5.6], "RPBE": [2.8, 4.4, 5.6], "range": [1.0, 0.7, 0.7], "range_without_RPBE": [0.9, 0.7, 0.7]}}}, "in_rev-vdW-DF2": {"apart": {"AlCl4*": "Cl to 1 Rh (×2); Cl to 1 Al", "AlCl3*": "Al to 1 Al and 1 Rh; Cl to 1 Rh; Cl to 1 Al", "Cl*": "Cl to 1 Al and 2 Rh"}, "along_the_path": {"before": {"eV_against_the_top_on_the_structures_mesh": -0.54, "parting_Al1–Cl5_Å": 2.19, "bonded": "Cl to 1 Al; Cl to 1 Rh (×2)"}, "top": {"eV_against_the_top_on_the_structures_mesh": 0.0, "parting_Al1–Cl5_Å": 2.31, "bonded": "Al to 1 Rh; Cl to 1 Al; Cl to 1 Rh (×2)"}, "after": {"eV_against_the_top_on_the_structures_mesh": -0.67, "parting_Al1–Cl5_Å": 3.43, "bonded": "Al to 2 Al and 2 Rh; Cl to 1 Al; Cl to 1 Rh; Cl to 1 Al and 2 Rh"}}, "at_the_top": {"bonds_to_the_slab_Å": {"Al1–Rh(s)": [2.98], "Cl3–Al(s)": [2.58], "Cl4–Rh(s)": [2.49], "Cl5–Rh(s)": [2.53]}, "own_bonds_Å": {"Al1–Cl2": 2.12, "Al1–Cl3": 2.21, "Al1–Cl4": 2.25, "Al1–Cl5": 2.31}, "bader_charge_e": -0.67, "bader_charges_e": {"Al1": 2.31, "Cl2": -0.78, "Cl3": -0.82, "Cl4": -0.7, "Cl5": -0.69}, "work_function_eV": {"clean": 5.05, "with_it": 5.65}, "d_band_centre_of_the_bonded_atoms_when_clean_eV": -1.61, "largest_move_of_a_slab_atom_Å": 0.15, "wavenumbers_cm-1": "86i 31 40 47 62 117 130 143 151 206 216 253 364 381 508", "structure_Å": "Al1 0.00 0.00 2.71; Cl2 -0.57 0.71 4.62; Cl3 1.61 -1.51 2.65; Cl4 -1.75 -1.36 2.35; Cl5 1.27 1.86 2.19; Rh(s) 0.39 1.06 -0.04; Al(s) 1.31 -1.44 0.09; Rh(s) -1.31 -1.45 -0.10"}}, "run_times": ["a search for a fragment's poses with the learned potential PET-MAD (69 atoms): 524 s on 16 vCPUs (AMD EPYC).", "a search for a step's saddles with the learned potential PET-MAD (69 atoms): 802 s on 16 vCPUs (Intel Xeon).", "rev-vdW-DF2 search for a saddle and its ends in our DFT code, with the learned potential PET-MAD choosing the steps, 2 runs (69 atoms): 365 to 473 s each on 16 vCPUs (AMD EPYC, Intel Xeon).", "rev-vdW-DF2 relaxation of a slab in our DFT code (64 atoms): 21 s on 16 vCPUs (AMD EPYC).", "rev-vdW-DF2 single point on a slab in our DFT code, with a search for lower electronic states, 3 runs (64 to 69 atoms): 12 to 221 s each on 16 vCPUs (AMD EPYC, Intel Xeon).", "r²SCAN+rVV10 single point on a slab in our DFT code, with a search for lower electronic states, 2 runs (64 to 69 atoms): 72 to 118 s each on 16 vCPUs (AMD EPYC, Intel Xeon).", "optB88-vdW single point on a slab in our DFT code, with a search for lower electronic states, 2 runs (64 to 69 atoms): 21 to 76 s each on 16 vCPUs (AMD EPYC, Intel Xeon).", "RPBE single point on a slab in our DFT code, with a search for lower electronic states, 2 runs (64 to 69 atoms): 18 to 24 s each on 16 vCPUs (AMD EPYC).", "searches for saddles and their ends with a learned potential, and not DFT (69 atoms): 5 s on one shared H100.", "rev-vdW-DF2 force constants of an adsorbate by finite differences in our DFT code (69 atoms): 1,038 s on 16 vCPUs (Intel Xeon)."]}